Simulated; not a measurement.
{"film": "PtSi", "face": "PtSi(011)", "precursor": "Pt(MeCp)(CH3)3", "co_reactants": ["SiH3Cl"], "abbreviations": {"MeCpH": "1-methylcyclopentadiene, C6H8", "MeCp": "methylcyclopentadienyl, C6H7"}, "about": "A calculated cycle of thermal atomic layer deposition (ALD), in growth on one face of the film itself, so it says nothing of nucleation on another material. Its values are calculated, and use a measurement only where they say so. The precursor and the process may never have been tried, and volatility wasn't calculated. * marks an adsorbed species, (g) a gas and (s) a solid. Formulas show which atoms are joined, and no multiple bonds.", "caveat": "In rev-vdW-DF2's tests of this slab with Cl, CO and an adatom, a finer k-mesh than the energies' moved an energy of adsorption by up to 0.02 eV (1.4%), and more held layers by 0.11 eV (9.7%), where the percentages are of those energies' mean size.", "series": ["Thermal ALD on PtSi(011) with SiH3Cl, in which the metal's precursor changes", "Thermal ALD on PtSi(011) from Pt(MeCp)(CH3)3, in which the co-reactant changes", "Thermal ALD from Pt(MeCp)(CH3)3 and SiH3Cl, in which the film or its face changes"], "conditions": "Pt(MeCp)(CH3)3 at 10 Pa for 2 s, then SiH3Cl at 100 Pa for 10 s, each followed by 5 s in vacuum.", "method": {"slab": "The slab was cut from the crystal at rev-vdW-DF2's lattice (a = 5.657, b = 3.626, c = 5.967 Å), and is 8.2 Å thick, with its lowest 50% of atoms held and Si outermost. In rev-vdW-DF2 it had the lowest surface energy of 37 endings of 9 low-index faces that aren't polar, each in its smallest cell, at chemical potentials midway between those of the film's equilibria with its two neighbouring solids.", "dft": "Plane-wave PAW DFT in our DFT code. Each adsorbed fragment and each step was calculated alone on a slab about 11 to 14 Å wide. Learned potentials proposed poses and paths, and rev-vdW-DF2 gave the structures and the adsorbates' harmonic vibrations. r²SCAN+rVV10, optB88-vdW and RPBE are single points on those. optB88-vdW is close kin to rev-vdW-DF2, so their agreement shows little. RPBE has no dispersion, and can leave a molecule unbound on those structures, which acts as a false barrier to its landing, so its kinetics means little for bulky precursors.", "network": "The steps were listed by rule: the loss of each ligand, the scissions of small fragments, chosen transfers of H and of ligands, and the ways to volatile products. A step outside that list may be faster. A metal complex or silane that any of our cycles doses is taken only in the pose in which it lands, even where a step makes it on the face. Some have a form that is lower by 0.2 to about 2 eV, so such a step can be far too slow. A larger ligand breaks down only by the one or two routes that a rough search with the learned potential PET-MAD found easiest, and takes H in one order. That choice matters: for one Ru precursor, adding other cycles' carbon fragments cut the growth 7 to 600 times, and the precursor's own deposition thousands of times.", "rates": "Harmonic transition-state theory, on the adsorbates' own modes less a saddle's lowest, with those under 50 cm⁻¹ raised to that, and ideal gases with their full entropy. There's no tunnelling, and equivalent paths count once. Diffusion and a molecule's landing in its adsorbed state are assumed to have no barrier. An atom joins or leaves a solid, with no barrier, as a bare adatom. On a flat face a lone one usually lies well above the solid, so the last ligand may leave more easily at a real step or island. A metal atom can also do so with one of the face's O, as at a kink, and in a further run with one halogen. Either can give etching, which may or may not be real. Where DFT's layers of a compound film's own elements, or of Al or Zn, gather into islands, atoms also pass straight between those and the solids, which can speed etching as well as growth, though a step's values are a lone adatom's. Other atoms first have to leave theirs.", "simulation": "Our own mean-field rate equations, with 15 sites a nm² and nothing fitted to measurements, ran from the clean face for up to 100 cycles. Residues can go on building up for thousands, so even a growth that isn't marked as still changing may later fall, or stop. By-products never return, one with a metal, Si or B but no C or H leaves no faster than its vapour pressure in that functional allows (where it isn't also a reactant, and the calculated solids and 100 Pa of O2 can make it up; RPBE's is often many powers of ten above the others', and can give false etching), and the face keeps its structure. In a cycle, residues stay on top and block the face, and a solid that their chemical potentials favour is only noted. The precursor was also run by itself, on the steps that all its cycles on this face share, and once more with its metal's carbides, nitrides, oxides and phosphides free to grow and one atomic layer of the film within reach. Any carbon of its own can also become graphite, with no barrier, in a third such run, and in no other. In those three its own O, and its N except on a nitride, are crowded as its other fragments are. No other solid has a surface of its own, so the model can miss the growth of an oxide that ends a real window. The cycles ended sooner only where they repeated exactly, or were very slow to integrate. Any others are marked as still changing if their deposit varied by over 5% plus 0.005 atoms a nm² in the last 30, unless they swing. A swing's mean can depend on the time steps. The metal and each calculated compound of the film's two elements can grow, with no barrier to nucleation or to mixing, though a bare metal atom reaches a compound only through its pure solid, and one atomic layer of the earlier film can react in each cycle, or in the whole of a reactant's run by itself. Many windows rest on that depth. Pt2Si3 is left out, as it's unstable to PtSi and Si at 300 °C in all four functionals. Si or B that nothing takes up stays adsorbed, so its dose limits itself by assumption. Bare foreign adatoms that are under 1e-20 a site name no solid, unless the face also holds islands of them, or bare carbon chains. A gas whose solids weren't calculated is assumed to have another halide's vapour pressure: PtCl2 takes PtI2's. In rev-vdW-DF2 at 300 °C, 37 pairs of one metal's like chlorides, bromides and iodides, of which at least one was under 100 Pa, differed by a mean 0.8 powers of ten (6% of the free energy of vaporisation), and Mo's and Rh's fluorides by up to 4.", "crowding": "A fragment's binding weakens as in DFT's layers of it, or of one with the same two or more atoms other than H, and steeply beyond the densest, which a small cell can make too sharp for a large ligand. Any other, and NH3, is raised by the layer's spreading pressure times its van der Waals footprint, and if it's volatile by at most its binding. Any attraction in DFT's layers is left out, unless single atoms gather into islands. A gas with a calculated vapour pressure counts as volatile above 1e-4 Pa, a sharp switch that can itself start or stop the growth. Only this cycle's own layers lend their curves, so another cycle on this face may crowd the same fragment differently. A molecule that may lie on top of the layer takes almost no room, so one that evaporates slowly can pile up past a layer. A metal complex's saddle is raised as its reactants are, and any other by the mean of its two sides. There are no hydrogen bonds between unlike species, so NH3 and H2O are hindered too much. In 5678 of our rev-vdW-DF2 calculations of a fragment or a saddle in a layer of another, made after this rule was chosen, the mean rise was 0.52 eV, and 0.80 eV by this rule, whose mean error was 0.50 eV (77% of the rises' mean size). 40% of those layers were of O, CO, Cl or F, and 75% on pure metals. A full layer can jam, since a step's products need their whole size in it, which can give a false lack of growth. Growth can be very sensitive to those sizes: making one residue 7% smaller cut one cycle's a hundredfold, and giving fragments that differ only in H their own sizes, in place of one, moved some onsets by over 200 K, in several functionals alike. The model also assumes that H crowds only H, that bare metal atoms crowd only each other, that a co-reactant's own O, N, halogen, Si, B, Al or Zn species crowd only each other (but for O beside a halide or oxide precursor), and that all the rest crowd each other. In DFT's layers those groups do crowd each other. The assumption stands in for a real layer's defects and for reactions on top of it, so the groups' amounts can add up to more than a real face holds. One further run has a single group. Where a layer was calculated in two cells, and its lone fragment binds more strongly in the wider one than in the narrower, that gain is left out, as is any smaller repulsion."}, "checks_against_measurements": ["This model missed our pass mark against published processes (70% of each outcome right, and temperatures within 50 K, better than guessing their median and 75% in order). So did an earlier version, whose cases guided its changes. It ran at its own doses, on flat faces, and is fitted to no case, but wasn't built blind to any. Growth counted, self-limited or not, at any temperature that the paper tried, unless one foreign solid stayed favoured. The figures are rev-vdW-DF2's. Its new cases are too few for a pass. Of 6 processes that grew the metal, it grew it in 3, but all of those are just old cases with one more dose. In 6 that grew an oxide or a nitride, it grew no metal, but nothing else either. For 7 precursors, its temperatures of decomposition were a mean 219 K from the published ones (42% of the absolute temperature; +162 K with its sign), or 120 K (23%; +40 K) if their carbon can become graphite, against 85 K for guessing their median. Many of the published ones are only upper bounds, and one is disputed. On the old cases, which are no test of the changes, it grew the metal in 19 of the 24 that did (RPBE in 4, and rev-vdW-DF2 in 2 if every adsorbate crowds every other), and wrongly in 3 of the 11 that didn't. It was off by 78 K (16%; +58 K) in 18 lowest reported temperatures of growth, against 47 K for guessing, and by 267 K (50%; +255 K) in 8 of decomposition, or 126 K (24%; +37 K) with graphite, against 86 K. Temperatures outside 50 to 650 °C count as those ends, and without graphite 9 of the 15 precursors didn't decompose below 650 °C. Most of the processes that grew the metal burn the ligands of Ru, Rh or Ir, and none confirms the model's growth from a chloride, or of a silicide or an aluminide.", "Against the tabulated enthalpies of 26 whole reactions of 12 precursors (halides, carbonyls and RuO₄), for each molecule of precursor, the mean absolute error was 1.57 eV (47% of the mean size) in rev-vdW-DF2, 1.59 (47%) in r²SCAN+rVV10, 1.94 (57%) in optB88-vdW and 1.76 (52%) in RPBE. Every one was too far uphill in every method, so the methods' spread doesn't show this error. VASP repeated three of them in all but RPBE, and was a further 0.05 to 0.36 eV uphill (2% to 13% of the error). In rev-vdW-DF2, 93 differences between them of over 0.3 eV (5.1 on average) were 15% off, and 95% had the right sign. So rev-vdW-DF2 missed our pass mark (0.5 eV and 15%). For 3 that burn two precursors' ligands, the mean absolute error was 5.53 eV (8.9% of the mean size) in rev-vdW-DF2, 4.46 (7.1%) in r²SCAN+rVV10, 5.67 (9.1%) in optB88-vdW and 4.88 (7.8%) in RPBE. So rev-vdW-DF2 missed our pass mark (the same).", "Against 15 barriers of small molecules on Ru, Rh, Ir and NiAl, derived from measurements (three are those of functionals that match molecular beams, one of them RPBE), the mean absolute error was 0.41 eV (46% of the mean size) in rev-vdW-DF2, 0.50 (55%) in r²SCAN+rVV10, 0.35 (39%) in optB88-vdW and 0.16 (18%) in RPBE. On average rev-vdW-DF2 put the 7 from the gas 0.56 eV (77%) too low, the 5 splittings on the surface 0.29 eV (31%) too low and the 3 recombinations 0.28 eV (22%) too high. In rev-vdW-DF2, 29 differences between them of over 0.2 eV (0.87 on average) were 58% off, and 86% had the right sign. So rev-vdW-DF2 missed our pass mark (0.2 eV and 25%, with differences under 50% off and 85% right in sign). RPBE met it. Trends between faces are barely tested. No measured case had a halogen, a precursor or a large ligand, or was on Mo or a silicide.", "Against 9 binding energies of H, O and small molecules on Ru, Rh and Ir, derived from measurements, the mean absolute error was 0.33 eV (29% of the mean size) in rev-vdW-DF2, 0.49 (43%) in r²SCAN+rVV10, 0.33 (29%) in optB88-vdW and 0.29 (25%) in RPBE. In rev-vdW-DF2, all of them were too strong. RPBE's error is mostly that of NH₃ and two alkanes, which it binds too weakly or not at all. In rev-vdW-DF2, 7 differences between them of over 0.2 eV (0.61 on average) were 25% off, and 100% had the right sign. So rev-vdW-DF2 missed our pass mark (0.2 eV and 25%, with differences under 50% off and 85% right in sign). Trends between faces are barely tested. No measured case had a halogen, a precursor or a large ligand, or was on Mo or a compound."], "this_network": {"fragments": 90, "steps": {"with a saddle": 125, "with no saddle on their lowest proposed path": 4, "with an estimated top": 2, "dropped, since a fragment of theirs falls apart by itself": 1}, "layers": 13}, "how_steps_are_given": "Each functional's list is the reaction energy and the barrier (electronic, in eV), and log10 of the rate constant per second at 200, 300 and 400 °C. All are for the bare face, and count from reactants that lie apart, so crowding changes them. A rate is the constant times each reactant's coverage, and a landing's is for one site at its dose's pressure. The bonds and the prefactor are rev-vdW-DF2's, and the prefactor goes with the electronic barrier at 300 °C. The lists of fastest steps rank only scissions, chosen transfers and desorption, and not additions or most other reverse steps, which may be faster.", "cycle": {"simulation": "rev-vdW-DF2's at 400 °C", "outcome": "no growth of PtSi, with solid SiC favoured", "route": "A closed route for one unit of film, which doesn't run at any useful rate. It's pieced together from the commonest steps in any of that simulation's cycles, with a preference for taking up a co-reactant and for ordinary by-products.", "net": {"reaction": "Pt(MeCp)(CH3)3(g) + 2 SiH3Cl(g) → PtSi(s) + cyclo[C(CH2)CHCHCHCH](g) + SiCl2(g) + 3/2 C2H4(g) + 5 H2(g)", "electronic energy, and free energy at 200, 300 and 400 °C with each gas at 1 bar, in eV": {"rev-vdW-DF2": [1.4, -2.46, -3.13, -3.81], "r²SCAN+rVV10": [2.09, -1.77, -2.44, -3.12], "optB88-vdW": [1.46, -2.4, -3.07, -3.74], "RPBE": [1.33, -2.53, -3.2, -3.88]}, "agreement": "The functionals agree on the sign at 300 °C, where they differ by up to 0.76 eV, or 26% of its mean size.", "by_other_methods": {"about": "Enthalpy at 298 K, partly from measurement. The gases and the solid's free atoms are in each method, in Gaussians, with rev-vdW-DF2's vibrations. The atoms condense by their elements' measured enthalpies of sublimation (CRC Handbook, 2000), and a compound forms from its elements in rev-vdW-DF2. It has no spin–orbit coupling, whose lowering of a heavy atom would put deposition further downhill. No rate or simulation uses it. Against the tabulated enthalpies of 12 reductions of gaseous halides and oxides by H₂, the mean absolute error was 0.46 eV (20% of the mean size) in ωB97M-V, 0.55 (23%) in ωB97M(2) and 0.35 (15%) in CCSD(T). So ωB97M-V missed our pass mark (0.5 eV and 15%). On the 26 reactions by which the slabs' methods were checked, the mean absolute error was 0.72 eV (21% of the mean size) in ωB97M-V, 0.85 (25%) in ωB97M(2) and 0.32 (9.4%) in CCSD(T). On the 3 that burn ligands, the mean absolute error was 1.68 eV (2.7% of the mean size) in ωB97M-V, 1.68 (2.7%) in ωB97M(2) and 0.32 (2.1%) in CCSD(T) (on the 1 that gave a value). No scored case had Rh or Ir.", "enthalpy_at_25_°C_eV": {"CCSD(T)": 0.98, "ωB97M-V": 0.78, "ωB97M(2)": 1.39}}}, "doses": [{"dose": "Pt(MeCp)(CH3)3", "sum": "Pt(MeCp)(CH3)3(g) + Si* → PtSi(s) + cyclo[C(CH2)CHCHCHCH](g) + 3/2 C2H4(g) + 2 H2(g)", "steps": [{"step": "Pt(MeCp)(CH3)3(g) → Pt(MeCp)(CH3)3*", "rev-vdW-DF2": [-1.02, 0.0, 3.7, 3.6, 3.6], "r²SCAN+rVV10": [-1.26, 0.0, 3.7, 3.6, 3.6], "optB88-vdW": [-1.12, 0.0, 3.7, 3.6, 3.6], "RPBE": [0.07, 0.07, -3.0, -2.7, -2.4]}, {"step": "Pt(MeCp)(CH3)3* → Pt(MeCp)(CH3)2* + CH3*", "rev-vdW-DF2": [-2.87, 0.6, 6.9, 7.9, 8.7], "r²SCAN+rVV10": [-3.25, 6.4, 7.6, 8.4], "optB88-vdW": [-2.82, 7.5, 8.4, 9.1], "RPBE": [-2.16, 0.7, 5.8, 7.1, 7.9], "bonds_at_the_saddle": "Pt–C 2.33 Å", "log10_prefactor": 13.2}, {"step": "Pt(MeCp)(CH3)2* → Pt(CH3)2* + (MeCp)*", "rev-vdW-DF2": [-0.61, 0.31, 10.0, 10.5, 10.9], "r²SCAN+rVV10": [-0.74, 0.35, 9.6, 10.2, 10.6], "optB88-vdW": [-0.54, 0.33, 9.8, 10.4, 10.8], "RPBE": [-1.12, 0.32, 9.8, 10.4, 10.8], "bonds_at_the_saddle": "Pt–C 2.76 Å", "log10_prefactor": 13.3}, {"step": "(MeCp)* → cyclo[C(CH2)CHCHCHCH]* + H*", "rev-vdW-DF2": [-0.71, 0.9, 4.9, 6.5, 7.5], "r²SCAN+rVV10": [-0.91, 0.95, 4.4, 6.0, 7.2], "optB88-vdW": [-0.75, 0.8, 6.0, 7.3, 8.3], "RPBE": [-0.6, 0.88, 5.1, 6.6, 7.6], "bonds_at_the_saddle": "C–H 1.79 Å", "log10_prefactor": 14.3}, {"step": "cyclo[C(CH2)CHCHCHCH]* → cyclo[C(CH2)CHCHCHCH](g)", "rev-vdW-DF2": [2.81, 2.81, -10.8, -5.7, -2.2], "r²SCAN+rVV10": [3.29, 3.29, -15.8, -9.9, -5.7], "optB88-vdW": [2.76, 2.76, -10.3, -5.3, -1.8], "RPBE": [1.64, 1.64, 1.7, 4.6, 6.6], "log10_prefactor": 19.0}, {"step": "Pt(CH3)2* → Pt(CH3)* + CH3*", "rev-vdW-DF2": [-0.85, 0.0, 12.8, 12.8, 12.8], "r²SCAN+rVV10": [-0.98, 0.0, 13.0, 13.1, 13.1], "optB88-vdW": [-0.86, 0.0, 13.0, 13.1, 13.0], "RPBE": [-0.94, 0.0, 13.0, 13.0, 13.0], "bonds_at_the_saddle": "Pt–C 3.02 Å", "log10_prefactor": 12.8}, {"step": "Pt(CH3)* → Pt* + CH3*", "rev-vdW-DF2": [-0.53, 0.36, 8.0, 8.7, 9.1], "r²SCAN+rVV10": [-0.62, 0.33, 8.4, 9.0, 9.4], "optB88-vdW": [-0.53, 0.32, 8.4, 9.0, 9.4], "RPBE": [-0.22, 0.46, 7.0, 7.8, 8.4], "bonds_at_the_saddle": "Pt–C 2.85 Å", "log10_prefactor": 11.8}, {"step": "CH3* → CH2* + H*", "times": "3", "rev-vdW-DF2": [0.87, 1.88, -6.5, -3.2, -0.9], "r²SCAN+rVV10": [0.83, 2.0, -7.8, -4.3, -1.8], "optB88-vdW": [0.9, 1.95, -7.2, -3.8, -1.4], "RPBE": [1.0, 2.07, -8.6, -4.9, -2.3], "bonds_at_the_saddle": "C–H 1.79 Å", "log10_prefactor": 13.3}, {"step": "2 CH2* → C2H4*", "times": "3/2", "rev-vdW-DF2": [-1.33, 0.98, 4.3, 6.1, 7.3], "r²SCAN+rVV10": [-1.36, 1.03, 3.7, 5.6, 6.9], "optB88-vdW": [-1.36, 0.9, 5.1, 6.7, 7.9], "RPBE": [-1.52, 0.82, 5.9, 7.4, 8.4], "bonds_at_the_saddle": "C–C 2.93 Å", "log10_prefactor": 14.6}, {"step": "C2H4* → C2H4(g)", "times": "3/2", "rev-vdW-DF2": [1.8, 1.8, -1.3, 1.9, 4.1], "r²SCAN+rVV10": [2.14, 2.14, -4.9, -1.1, 1.6], "optB88-vdW": [1.76, 1.76, -0.9, 2.2, 4.4], "RPBE": [1.32, 1.32, 3.8, 6.1, 7.7], "log10_prefactor": 17.7}, {"step": "2 H* → H2*", "times": "2", "rev-vdW-DF2": [1.23, 1.66, -3.5, -0.6, 1.4], "r²SCAN+rVV10": [1.59, 1.9, -6.1, -2.7, -0.3], "optB88-vdW": [1.2, 1.7, -4.0, -1.0, 1.1], "RPBE": [1.2, 1.7, -3.9, -0.9, 1.2], "bonds_at_the_saddle": "H–H 0.98 Å", "log10_prefactor": 14.0}, {"step": "H2* → H2(g)", "times": "2", "rev-vdW-DF2": [0.05, 0.05, 11.8, 11.7, 11.6], "r²SCAN+rVV10": [0.05, 0.05, 11.8, 11.8, 11.7], "optB88-vdW": [0.07, 0.07, 11.6, 11.5, 11.5], "RPBE": [-0.01, 0.0, 12.4, 12.3, 12.1], "log10_prefactor": 12.2}, {"step": "Pt* → Pt(s)", "reaction_energy_eV": {"rev-vdW-DF2": -0.51, "r²SCAN+rVV10": -0.51, "optB88-vdW": -0.49, "RPBE": -0.42}}, {"step": "Pt(s) + Si* → PtSi(s)", "reaction_energy_eV": {"rev-vdW-DF2": -1.54, "r²SCAN+rVV10": -1.6, "optB88-vdW": -1.52, "RPBE": -1.53}}]}, {"dose": "SiH3Cl", "sum": "2 SiH3Cl(g) → SiCl2(g) + 3 H2(g) + Si*", "steps": [{"step": "SiH3Cl(g) → SiH3Cl*", "times": "2", "rev-vdW-DF2": [-0.32, 0.0, 5.0, 5.0, 4.9], "r²SCAN+rVV10": [-0.35, 0.0, 5.0, 5.0, 4.9], "optB88-vdW": [-0.4, 0.0, 5.0, 5.0, 4.9], "RPBE": [0.19, 0.19, 0.5, 1.1, 1.6]}, {"step": "SiH3Cl* → SiH2Cl* + H*", "times": "2", "rev-vdW-DF2": [-1.31, 0.33, 8.6, 9.1, 9.5], "r²SCAN+rVV10": [-1.59, 0.29, 9.1, 9.5, 9.8], "optB88-vdW": [-1.24, 0.4, 7.9, 8.5, 8.9], "RPBE": [-1.35, 0.37, 8.2, 8.8, 9.2], "bonds_at_the_saddle": "Si–H 1.63 Å", "log10_prefactor": 12.0}, {"step": "SiH2Cl* → SiHCl* + H*", "times": "2", "rev-vdW-DF2": [-0.33, 0.5, 7.1, 8.0, 8.6], "r²SCAN+rVV10": [-0.35, 0.54, 6.7, 7.6, 8.3], "optB88-vdW": [-0.27, 0.58, 6.3, 7.3, 8.0], "RPBE": [-0.17, 0.69, 5.1, 6.3, 7.2], "bonds_at_the_saddle": "Si–H 2.02 Å", "log10_prefactor": 12.4}, {"step": "SiHCl* → SiCl* + H*", "times": "2", "rev-vdW-DF2": [-0.47, 0.46, 8.9, 9.7, 10.3], "r²SCAN+rVV10": [-0.59, 0.41, 9.5, 10.2, 10.7], "optB88-vdW": [-0.42, 0.52, 8.3, 9.2, 9.8], "RPBE": [-0.47, 0.47, 8.9, 9.7, 10.2], "bonds_at_the_saddle": "Si–H 1.96 Å", "log10_prefactor": 13.8}, {"step": "SiCl* → Cl* + Si*", "rev-vdW-DF2": [-0.25, 0.35, 8.9, 9.5, 10.0], "r²SCAN+rVV10": [-0.47, 0.43, 8.0, 8.8, 9.3], "optB88-vdW": [-0.22, 0.36, 8.8, 9.4, 9.9], "RPBE": [-0.34, 0.45, 7.8, 8.6, 9.2], "bonds_at_the_saddle": "Si–Cl 2.35 Å", "log10_prefactor": 12.6}, {"step": "SiCl* + Cl* → SiCl2*", "rev-vdW-DF2": [0.47, 0.84, 3.8, 5.4, 6.5], "r²SCAN+rVV10": [0.6, 0.95, 2.7, 4.4, 5.6], "optB88-vdW": [0.43, 0.85, 3.8, 5.3, 6.4], "RPBE": [0.52, 0.99, 2.2, 4.0, 5.3], "bonds_at_the_saddle": "Si–Cl 3.04 Å", "log10_prefactor": 12.8}, {"step": "SiCl2* → SiCl2(g)", "rev-vdW-DF2": [2.11, 2.11, -4.5, -0.8, 1.8], "r²SCAN+rVV10": [2.44, 2.44, -7.9, -3.6, -0.6], "optB88-vdW": [2.11, 2.11, -4.5, -0.8, 1.8], "RPBE": [1.39, 1.39, 3.2, 5.6, 7.2], "log10_prefactor": 17.8}, {"step": "2 H* → H2*", "times": "3", "values": "as above"}, {"step": "H2* → H2(g)", "times": "3", "values": "as above"}]}]}, "competing_reactions": {"fastest_steps_of_each_reactant_and_ligand": {"Pt(MeCp)(CH3)3*": [{"step": "Pt(MeCp)(CH3)3* → Pt(MeCp)(CH3)3(g)", "rev-vdW-DF2": [1.02, 1.02, 8.1, 9.8, 11.0], "r²SCAN+rVV10": [1.26, 1.26, 5.5, 7.7, 9.2], "optB88-vdW": [1.12, 1.12, 7.0, 8.9, 10.2], "RPBE": [-0.07, 0.0, 13.0, 13.1, 13.1], "log10_prefactor": 18.7}, {"step": "Pt(MeCp)(CH3)3* → Pt(MeCp)(CH3)2* + CH3*", "values": "as above"}, {"step": "Pt(MeCp)(CH3)3* → Pt(cyclo[C(CH2)CHCHCHCH])(CH3)3* + H*", "rev-vdW-DF2": [-0.86, 0.85, 5.3, 6.6, 7.5], "r²SCAN+rVV10": [-1.14, 0.82, 5.6, 6.8, 7.7], "optB88-vdW": [-0.8, 0.86, 5.2, 6.5, 7.5], "RPBE": [-0.75, 0.85, 5.3, 6.6, 7.5], "bonds_at_the_saddle": "C–H 1.60 Å", "log10_prefactor": 14.1}], "SiH3Cl*": [{"step": "SiH3Cl* → SiH3Cl(g)", "rev-vdW-DF2": [0.32, 0.32, 12.1, 12.5, 12.7], "r²SCAN+rVV10": [0.35, 0.35, 11.8, 12.2, 12.5], "optB88-vdW": [0.4, 0.4, 11.2, 11.8, 12.1], "RPBE": [-0.19, 0.0, 13.0, 13.1, 13.1], "log10_prefactor": 15.3}, {"step": "SiH3Cl* → SiH2Cl* + H*", "values": "as above"}, {"step": "SiH3Cl* → SiH3* + Cl*", "rev-vdW-DF2": [-1.37, 0.43, 7.3, 8.1, 8.6], "r²SCAN+rVV10": [-1.64, 0.42, 7.5, 8.2, 8.7], "optB88-vdW": [-1.31, 0.51, 6.5, 7.4, 8.0], "RPBE": [-1.38, 0.7, 4.5, 5.7, 6.6], "bonds_at_the_saddle": "Si–Cl 2.40 Å", "log10_prefactor": 11.9}], "CH3*": [{"step": "CH3* → CH2* + H*", "values": "as above"}, {"step": "CH3* → CH3(g)", "rev-vdW-DF2": [3.03, 3.03, -14.7, -9.3, -5.6], "r²SCAN+rVV10": [3.08, 3.08, -15.2, -9.8, -6.0], "optB88-vdW": [2.99, 2.99, -14.3, -9.0, -5.3], "RPBE": [2.65, 2.65, -10.7, -6.0, -2.8], "log10_prefactor": 17.3}], "(MeCp)*": [{"step": "(MeCp)* → cyclo[C(CH2)CHCHCHCH]* + H*", "values": "as above"}]}, "the_precursor_alone": {"about": "One dose and purge of the precursor on the clean face at 400 °C, in rev-vdW-DF2's simulation.", "gases_given_off_less_taken_up_per_nm2": {"H2(g)": 1.8, "Pt(MeCp)(CH3)3(g)": -1.1, "C2H4(g)": 0.32, "cyclo[C(CH2)CHCHCHCH](g)": 0.027}, "left_on_each_nm2": {"CH3*": 2.5, "cyclo[C(CH)CCHCHCH]*": 1.0, "H*": 0.15}, "one_of_its_routes": "5 PtSi(s) + Pt(MeCp)(CH3)3(g) → Pt6Si5(s) + cyclo[C(CH)CCHCHCH]* + 3/2 H2(g) + 3 CH3*", "steps": [{"step": "Pt(MeCp)(CH3)3(g) → Pt(MeCp)(CH3)3*", "values": "as above"}, {"step": "Pt(MeCp)(CH3)3* → Pt(MeCp)(CH3)2* + CH3*", "values": "as above"}, {"step": "Pt(MeCp)(CH3)2* → Pt(CH3)2* + (MeCp)*", "values": "as above"}, {"step": "(MeCp)* → cyclo[C(CH2)CHCHCHCH]* + H*", "values": "as above"}, {"step": "cyclo[C(CH2)CHCHCHCH]* → cyclo[C(CH2)CCHCHCH]* + H*", "note": "Its top isn't a converged saddle, but is held where a learned potential's was.", "rev-vdW-DF2": [0.45, 1.58, -1.6, 1.1, 3.0], "r²SCAN+rVV10": [0.41, 1.71, -2.9, 0.0, 2.0], "optB88-vdW": [0.43, 1.59, -1.7, 1.0, 2.9], "RPBE": [0.33, 1.34, 1.0, 3.2, 4.8], "log10_prefactor": 15.0}, {"step": "cyclo[C(CH2)CCHCHCH]* → cyclo[C(CH)CCHCHCH]* + H*", "rev-vdW-DF2": [-0.11, 1.32, 0.6, 2.8, 4.4], "r²SCAN+rVV10": [-0.25, 1.38, -0.1, 2.3, 3.9], "optB88-vdW": [-0.16, 1.34, 0.3, 2.6, 4.2], "RPBE": [-0.44, 1.12, 2.7, 4.5, 5.8], "bonds_at_the_saddle": "C–H 1.53 Å", "log10_prefactor": 14.4}, {"step": "Pt(CH3)2* → Pt(CH3)* + CH3*", "values": "as above"}, {"step": "Pt(CH3)* → Pt* + CH3*", "values": "as above"}, {"step": "2 H* → H2*", "times": "3/2", "values": "as above"}, {"step": "H2* → H2(g)", "times": "3/2", "values": "as above"}, {"step": "Pt* → Pt(s)", "values": "as above"}, {"step": "6 PtSi(s) → Pt6Si5(s) + Si*", "reaction_energy_eV": {"rev-vdW-DF2": 0.8, "r²SCAN+rVV10": 0.7, "optB88-vdW": 0.73, "RPBE": 0.7}}, {"step": "Pt(s) + Si* → PtSi(s)", "values": "as above"}]}, "by_thermodynamics": {"about": "Each reactant's most favourable overall reaction by itself or with the film, whatever its rate, among the calculated solids and this network's gases, by rev-vdW-DF2's free energy at 300 °C.", "Pt(MeCp)(CH3)3": {"reaction": "PtSi(s) + Pt(MeCp)(CH3)3(g) → Pt2Si(s) + 5 C(s) + 4 CH4(g)", "electronic energy, and free energy at 200, 300 and 400 °C with each gas at 1 bar, in eV": {"rev-vdW-DF2": [-5.59, -7.23, -7.54, -7.83], "r²SCAN+rVV10": [-5.88, -7.52, -7.82, -8.11], "optB88-vdW": [-5.68, -7.32, -7.62, -7.92], "RPBE": [-5.17, -6.81, -7.12, -7.41]}, "agreement": "The functionals agree on the sign at 300 °C, where they differ by up to 0.70 eV, or 9% of its mean size."}, "SiH3Cl": {"reaction": "SiH3Cl(g) → 3/4 Si(s) + 1/4 SiCl4(g) + 3/2 H2(g)", "electronic energy, and free energy at 200, 300 and 400 °C with each gas at 1 bar, in eV": {"rev-vdW-DF2": [-0.21, -0.53, -0.59], "r²SCAN+rVV10": [-0.18, -0.5, -0.56, -0.62], "optB88-vdW": [-0.17, -0.5, -0.56, -0.62], "RPBE": [-0.01, -0.33, -0.39, -0.45]}}}, "decomposition_in_the_gas": {"method": "Single points in Gaussian bases in our DFT code, on PBE0-D3(BJ) structures, for the single steps that a search with the learned potential OrbMol-v2 found likeliest. Saddles have transition-state theory's rates, and bonds that break without one a ceiling, from rejoining at every collision. The rates are for 10 Pa of the vapour in 100 Pa of N2, and are forward ones alone, so less is lost where the products rejoin. Surfaces, chains and routes of several steps aren't counted, and can be far faster. Against 5 measured rates of silanes' and aluminium alkyls' eliminations at high pressure, the rates were off by a mean factor of 18.1 in ωB97M-V, 19.8 in PBE0-D3(BJ) and 86.0 in r²SCAN-D4. As free-energy barriers, in ωB97M-V, 8 differences between them of over 0.2 eV (0.68 on average) were 29% off, and 100% had the right sign. So ωB97M-V missed our pass mark (tenfold, with differences under 50% off and 85% right in sign). No transition metal's rate was checked, nor the slowing at low pressure. These rates aren't in the simulation.", "Pt(MeCp)(CH3)3": {"fastest_at_400_°C": "Pt(MeCp)(CH3)3 → Pt(MeCp)(CH3)2 + CH3", "doubts": ["The total lacks Pt(MeCp)(CH3)3 → Pt(MeCp)(CH2)(CH3) + CH4, which has no rate but may be faster."], "log10 of a ceiling on the calculated channels' forward rate per second at 200, 300 and 400 °C": {"ωB97M-V": [-5.0, -0.8, 2.1], "PBE0-D3(BJ)": [-4.4, -0.4, 2.5], "r²SCAN-D4": [-3.2, 0.7, 3.4], "ωB97M(2)": [-6.5, -2.1, 1.0], "CCSD(T)": [-6.0, -1.7, 1.4]}}, "SiH3Cl": {"fastest_at_400_°C": "SiH3Cl → SiHCl + H2", "log10 of the calculated channels' forward rate per second at 200, 300 and 400 °C": {"ωB97M-V": [-16.1, -11.2, -7.7], "PBE0-D3(BJ)": [-14.9, -10.2, -6.9], "r²SCAN-D4": [-14.4, -9.8, -6.6], "ωB97M(2)": [-17.2, -12.1, -8.5], "CCSD(T)": [-16.5, -11.5, -8.0]}}}}, "simulated_growth": {"about": "Simulated every 25 °C. Growth is the metal's atoms a nm² in the last cycle, and counts from 0.15. It's unlimited, as in chemical vapour deposition, if it's over 30 or if a dose of the precursor by itself still deposits over a quarter as much after 200 to 1,900 s of it, on the shared steps, which lack any traps or routes that this cycle's add. That deposit may then still be changing, by tenfold or more. What one reactant deposits otherwise is named at about that share, and etching is a net loss of the metal. Such rates assume an endless supply of gas. Self-limited growth needn't be saturated, since the cycle may clear the residues that stop a reactant by itself. A window is where growth is self-limited, the metal's share of the deposit is within 9 at.% of the film's, the precursor doesn't go on depositing with its residues, and no foreign solid is named. One is named only if it's favoured at the end of every dose (in unlimited growth, of the precursor's), among the elements and the incomplete set of compounds, nearly all binary, that were calculated. The face also has to hold over one atom a nm² of each of its foreign elements, even if only in whole ligands, so a solid may be favoured within a window too. Of several, the one that gains most for each of its atoms is named, though another may be more stable. All four functionals put every checked deposition from a halide, a carbonyl or RuO4 too far uphill, by about half of its enthalpy's mean size, so a lack of growth, or etching, may be false even where they agree.", "doubt": "Any metal from the precursor by itself grows at this compound face's rates, though it would soon cover the face, so such growth may be false. The precursor's carbon has no sink in the model's main runs, so any that stays shuts the face, and limits the growth by assumption. A lack of deposition by the precursor alone, or a window's upper end, is therefore no sign that it's stable. In the other limit, if its carbon can also become graphite with no barrier, which may be too easy, the precursor alone still stops up to 650 °C in rev-vdW-DF2. Other residues, or fragments that don't reach bare C, can still shut the face, so that is no sign of stability either. Near or below the simulated amounts of Si*, DFT's layers rebuild the face or react, so their saturation is unsure, and a real face may go on reacting.", "rev-vdW-DF2": {"outcomes": {"50 to 200 °C": "no growth of PtSi", "225 to 650 °C": "no growth of PtSi, with solid SiC favoured"}, "°C": [100, 150, 200, 250, 300, 350, 400], "Pt in a cycle": [0, 0, 0, 0, 0, 0.0096, 0.0081], "Si in a cycle": [0, 0, 0, 0, 0, 0.0097, 0.0081], "Pt from the precursor alone, with no sink for its carbon": [0, 0, 0, 0, 0, 0.014], "Pt from the precursor alone, if its residues can form solids, and its carbon graphite, with no barrier": [0, 0, 0, 0, 0, 0.014], "still_changing_in_the_last_cycle": "350 °C", "C left in broken ligands by its first dose": [6.1, 6.1, 6.1, 6.1, 6.0, 5.9, 6.2], "at_400_°C_where_the_cycles_give_no_growth": {"left_on_each_nm2": {"cyclo[C(CH)CCHCHCH]*": 2.1, "cyclo[C(CH)CCCHCH]*": 0.4}, "most_limiting_step": "Pt(MeCp)(CH3)3* → Pt(MeCp)(CH3)2* + CH3*, in the dose and purge of Pt(MeCp)(CH3)3. Its barrier on the bare face is 0.60 eV. Made ten times faster both ways, it raises the growth a few cycles later from 0.0081 to 0.041, the most of 24 tried that pile up no residue. Over the last 20 of 200 more cycles the mean growth is 0.067 with that haste, and 0.0081 without."}}, "r²SCAN+rVV10": {"outcomes": {"50 to 225 °C": "no growth of PtSi", "250 to 650 °C": "no growth of PtSi, with solid SiC favoured"}, "°C": [100, 150, 200, 250, 300, 350, 400], "Pt in a cycle": [0, 0, 0, 0, 0, 0.0063, 0], "Si in a cycle": [0, 0, 0, 0, 0, 0.0063, 0], "Pt from the precursor alone, with no sink for its carbon": [0, 0, 0, 0, 0, 0, 0.011], "Pt from the precursor alone, if its residues can form solids, and its carbon graphite, with no barrier": [0, 0, 0, 0, 0, 0, 0.011], "still_changing_in_the_last_cycle": "375 °C", "C left in broken ligands by its first dose": [6.1, 6.1, 6.1, 6.1, 6.1, 6.1, 6.2], "at_400_°C_where_the_cycles_give_no_growth": {"left_on_each_nm2": {"cyclo[C(CH)CCHCHCH]*": 2.4, "H*": 0.13, "cyclo[C(CH)CCCHCH]*": 0.12}, "most_limiting_step": "Pt(MeCp)(CH3)3* → Pt(MeCp)(CH3)2* + CH3*, in the dose and purge of Pt(MeCp)(CH3)3. Its barrier on the bare face is 0.65 eV. Made ten times faster both ways, it raises the growth a few cycles later from 0.002 to 0.0062, the most of 21 tried that pile up no residue. Over the last 20 of 200 more cycles the mean growth is 0.008 with that haste, and 0.0019 without."}}, "optB88-vdW": {"°C": [100, 150, 200, 250, 300, 350, 400], "Pt in a cycle": [0, 0, 0, 0, 0.0052, 0.025], "Si in a cycle": [0, 0, 0, 0, 0.0052, 0.025], "Pt from the precursor alone, with no sink for its carbon": [0, 0, 0, 0, 0], "Pt from the precursor alone, if its residues can form solids, and its carbon graphite, with no barrier": [0, 0, 0, 0, 0], "earlier_cycles_that_did_grow_where_the_last_doesn't,_if_ten_or_more": {"400 °C": 11}, "C left in broken ligands by its first dose": [6.1, 6.1, 6.1, 6.0, 5.8], "at_400_°C_where_the_cycles_give_no_growth": {"most_limiting_step": "Pt(MeCp)(CH3)3* → Pt(MeCp)(CH3)2* + CH3*, in the dose and purge of Pt(MeCp)(CH3)3. Its barrier on the bare face is 0.55 eV. Made ten times faster both ways, it raises the growth a few cycles later from 0.069 to 0.27, the most of 16 tried that pile up no residue. Over the last 20 of 200 more cycles the mean growth is 0.4 with that haste, and 0.069 without."}}, "RPBE": {"outcomes": {"50 to 650 °C": "no growth of PtSi"}, "°C": [100, 150, 200, 250, 300, 350, 400], "Pt in a cycle": [0, 0, 0, 0, 0, 0, 0], "Si in a cycle": [0, 0, 0, 0, 0, 0, 0], "Pt from the precursor alone, with no sink for its carbon": [0, 0, 0, 0, 0, 0, 0], "Pt from the precursor alone, if its residues can form solids, and its carbon graphite, with no barrier": [0, 0, 0, 0, 0, 0, 0], "C left in broken ligands by its first dose": [0, 0, 0, 0, 0, 0, 0], "at_400_°C_where_the_cycles_give_no_growth": {"left_on_each_nm2": {"Si*": 10}, "most_limiting_step": "Pt(MeCp)(CH3)3* → Pt(MeCp)(CH3)2* + CH3*, in the dose and purge of Pt(MeCp)(CH3)3. Its barrier on the bare face is 0.70 eV. Made ten times faster both ways, it raises the growth a few cycles later from 1.1e-06 to 8.2e-06, the most of 22 tried that pile up no residue. Over the last 20 of 200 more cycles the mean growth is 8.2e-06 with that haste, and 1.1e-06 without."}}, "rev-vdW-DF2, if every adsorbate crowds every other": {"50 to 250 °C": "no growth of PtSi", "275 to 325 °C": "no growth of PtSi, with solid SiC favoured", "350 to 650 °C": "no growth of PtSi"}, "rev-vdW-DF2, if a metal atom can join or leave the film with one halogen, as at a kink": {"50 to 200 °C": "no growth of PtSi", "225 to 650 °C": "no growth of PtSi, with solid SiC favoured"}}, "one_simulated_cycle": {"about": "Cycle 100 of rev-vdW-DF2's simulation at 400 °C, on each nm². Only the largest amounts are given.", "doses": [{"dose": "Pt(MeCp)(CH3)3", "gases_given_off_less_taken_up": {"H2(g)": 0.013, "Pt(MeCp)(CH3)3(g)": -0.0081, "C2H4(g)": 0.0081, "cyclo[C(CH2)CHCHCHCH](g)": 0.0078}, "left_after_its_purge": {"Si*": 16, "cyclo[C(CH)CCHCHCH]*": 2.1, "cyclo[C(CH)CCCHCH]*": 0.4}, "change_in_solids": {}}, {"dose": "SiH3Cl", "gases_given_off_less_taken_up": {"H2(g)": 0.028, "SiH3Cl(g)": -0.016, "SiCl2(g)": 0.008}, "left_after_its_purge": {"Si*": 16, "cyclo[C(CH)CCHCHCH]*": 2.1, "cyclo[C(CH)CCCHCH]*": 0.4}, "change_in_solids": {}}]}, "simulated_window_up_to_400_°C": {"rev-vdW-DF2": "none", "r²SCAN+rVV10": "none", "optB88-vdW": "none", "RPBE": "none", "agreement": "No functional has one.", "rev-vdW-DF2, if every adsorbate crowds every other": "none", "rev-vdW-DF2, if a metal atom can join or leave the film with one halogen, as at a kink": "none"}}